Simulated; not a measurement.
{"formula": "SbP2O6F2", "space_group": "P-3", "property": "Bader charges", "method": {"name": "r²SCAN+rVV10, with Bader's analysis of the density", "program": "our DFT code", "known_error": "In our tests on over 100 crystals, our DFT code's and VASP's mean charges of an element differed by 0.01 e in the median, and by about 0.3 e at most, in perchlorates, where our DFT code's match a calculation with all the electrons."}, "notes": ["A Bader charge is not an oxidation state: in a salt it's usually smaller, and in an alloy it also counts how the atoms share the space.", "Our own script averages the atoms' charges, and gives any maximum of the density on a bond between two like atoms of a non-metal or metalloid to those atoms.", "The values leave out spin–orbit coupling.", "The remaining notes are on the crystal's structure and ground state.", "r²SCAN+rVV10 can choose the wrong magnetic order, or give one to a crystal that really has none."], "caution": "The crystal's structure or ground state is in some doubt; see the notes after the results.", "values": {"mean_charges_e": {"Sb": 2.68, "P": 3.9, "O": -1.47, "F": -0.82}, "mean_basin_volumes_Å3": {"Sb": 11.6, "P": 2.8, "O": 16.0, "F": 15.6}}, "structure": {"cell": {"a": 5.049, "c": 6.805}, "sites": [["Sb", "1a", 0, 0, 0], ["P", "2d", "1/3", "2/3", 0.2423], ["O", "6g", 0.0575, 0.3637, 0.1823], ["F", "2d", "1/3", "2/3", 0.4689]], "relaxed_in": "r²SCAN+rVV10", "starting_structure": "a calculated one from the Alexandria database"}, "ground_state": {"method": "r²SCAN+rVV10", "program": "our DFT code", "energy_above_hull_meV_per_atom": 51, "magnetic_order": "antiferromagnetic"}, "notes_on_the_results": {"notes": ["The basins leave out 4% of the cell, where the density is under 0.001 electrons per bohr³.", "The remaining notes are on the crystal's structure and ground state.", "Where a spin is spread over several atoms, as here, the gap in r²SCAN+rVV10 was typically about half of HSE06's in our tests.", "By the formula's charges, its Sb has a partly filled s shell, so in the real crystal those ions may split into two valences, and have no moments. In our tests the lowest forms of BaBiO₃, SrBiO₃ and BiO₂ had two Bi sites and no moments."]}, "run_times": {"this_property": ["Our DFT code, r²SCAN+rVV10 single point with Bader charges (22 atoms, 144 k-points, spin-polarised): 23 s on 16 vCPUs (AMD EPYC)."]}}